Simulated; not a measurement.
{"step": "NH2NH* → NH2N* + H*", "face": "Ru(10-15)", "about": "Part of a network of reactions for the thermal atomic layer deposition of Ru on itself. The slab was cut from the crystal at rev-vdW-DF2's lattice (a = 2.711, c = 4.276 Å), and is 7.2 Å thick, with its lowest 50% of atoms held. It has narrow (0001) terraces, between steps of both close-packed sorts. In rev-vdW-DF2's tests of this slab with Cl, CO and an adatom, a finer k-mesh than the energies' moved an energy of adsorption by up to 0.01 eV (0.6%), a wider cell (where the site was the same) by 0.01 eV (0.6%), and more held layers by 0.13 eV (7.0%), where the percentages are of those energies' mean size.", "method": "Plane-wave PAW DFT in our DFT code. rev-vdW-DF2 made the structures and vibrations, from starts that learned potentials proposed, and r²SCAN+rVV10, optB88-vdW and RPBE are single points on those structures. optB88-vdW is close kin to rev-vdW-DF2, so their agreement shows little, and RPBE has no dispersion, so it binds large fragments too weakly. A star marks what is adsorbed. Each fragment is alone in its cell on a clean face, where a film that grows is crowded and rough. Energies are electronic, with no zero-point energy unless they say so. The slab is Ru80, with its lowest 40 atoms held, in a cell of 1.35 nm² by 22.5 Å, with a dipole correction. Its k-mesh is 2×2 shifted for structures and 3×3 for energies, which are extrapolated from a Gaussian smearing of 0.2 eV. Each energy had a search for lower electronic states. rev-vdW-DF2's also tested for a magnet, and the other methods have spin only where it found one. Wavenumbers are with the slab held still, so by the reduced mass the stretch of a bond to one of its atoms is too low, by up to about half where that atom is much the lighter. Reactants and products are each at their lowest found, and apart, from runs that aren't among those timed here. Atoms count as bonded within 1.22 times the sum of their covalent radii plus 0.1 Å, and hollows of different stacking aren't told apart.", "search": "The learned potential PET-MAD began 18 scans and 40 guesses with the bonds half made, and refined the lowest, which it also tried at 24 other places. Another learned potential climbed from 32 copies of the lowest tops. DFT tried 4 of the lowest paths, and a lower one may exist. Moves between sites and conformers are taken to be faster than the step. One calculator jumped between all these structures, which is the likely cause of any warning on its trajectory's energy.", "known_errors": ["Against 15 barriers of small molecules on Ru, Rh, Ir and NiAl, derived from measurements (three are those of functionals that match molecular beams, one of them RPBE), the mean absolute error was 0.41 eV (46% of the mean size) in rev-vdW-DF2, 0.50 (55%) in r²SCAN+rVV10, 0.35 (39%) in optB88-vdW and 0.16 (18%) in RPBE. On average rev-vdW-DF2 put the 7 from the gas 0.56 eV (77%) too low, the 5 splittings on the surface 0.29 eV (31%) too low and the 3 recombinations 0.28 eV (22%) too high. In rev-vdW-DF2, 29 differences between them of over 0.2 eV (0.87 on average) were 58% off, and 86% had the right sign. So rev-vdW-DF2 missed our pass mark (0.2 eV and 25%, with differences under 50% off and 85% right in sign). RPBE met it. Trends between faces are barely tested. No measured case had a halogen, a precursor or a large ligand, or was on Mo or a silicide.", "A random 162 steps were searched again on PET-MAD alone, about three times as hard and from another seed. In rev-vdW-DF2 its top was over 0.1 eV lower (about 14% of a typical barrier) in 24, and that much higher in 11. Only 10 of the lower ones were converged saddles that lead to the products, and those were at most 0.5 eV lower.", "As a test of the program alone, VASP made r²SCAN+rVV10 single points on the same structures for 1099 steps of smaller fragments without spin. Its barriers differed from our DFT code's by a mean 0.004 eV (0.6% of their mean size), and by at most 0.03."], "outcome": "The top is a saddle that was converged on DFT's forces, with a negative curvature along its mode. DFT relaxations from its two sides gave the structures before and after it. Those could stop at 0.05 eV/Å, so either may be a shelf and no true minimum.", "top_above_the_reactants_eV": {"rev-vdW-DF2": 1.19, "r²SCAN+rVV10": 1.27, "optB88-vdW": 1.23, "RPBE": 1.08, "range": "0.19 eV, 16% of their mean size (0.08 eV without RPBE)"}, "reaction_energy_eV": {"rev-vdW-DF2": -0.16, "r²SCAN+rVV10": -0.21, "optB88-vdW": -0.12, "RPBE": 0.03, "range": "0.24 eV, 185% of their mean size (0.09 eV without RPBE)", "signs": "too near zero to tell"}, "rates": {"about": "By transition-state theory, at kT/h over the highest in free energy of the top and the two sides, with no tunnelling, diffusion or count of equivalent paths. Where two fragments meet, a constant is per site, and is to be multiplied by both coverages. The adsorbate's atoms vibrate harmonically on a rigid slab, with imaginary modes and those under 50 cm⁻¹ raised to that, which understates the entropy of what is loosely bound.", "°C": [200, 300, 400], "forward": {"rev-vdW-DF2_zero_point_change_to_the_top_eV": -0.27, "rev-vdW-DF2_prefactor_over_the_top_at_300_°C_per_s": "1.0e+14", "log10_rate_constant_per_s": {"rev-vdW-DF2": [4.0, 5.9, 7.2], "r²SCAN+rVV10": [3.2, 5.2, 6.6], "optB88-vdW": [3.6, 5.6, 7.0], "RPBE": [5.2, 6.9, 8.1], "range": [2.0, 1.7, 1.5], "range_without_RPBE": [0.8, 0.7, 0.6]}}, "backward": {"rev-vdW-DF2_zero_point_change_to_the_top_eV": -0.09, "rev-vdW-DF2_prefactor_over_the_top_at_300_°C_per_s": "6.8e+13", "log10_rate_constant_per_s": {"rev-vdW-DF2": [0.3, 2.8, 4.5], "r²SCAN+rVV10": [-1.0, 1.7, 3.6], "optB88-vdW": [0.4, 2.8, 4.5], "RPBE": [3.5, 5.4, 6.7], "range": [4.5, 3.7, 3.1], "range_without_RPBE": [1.4, 1.1, 0.9]}}}, "in_rev-vdW-DF2": {"apart": {"NH2NH*": "N to 2 Ru; N to 1 Ru", "H*": "H to 2 Ru", "NH2N*": "N to 4 Ru; N to 1 Ru"}, "along_the_path": {"before": {"eV_against_the_top_on_the_structures_mesh": -0.59, "parting_N1–H2_Å": 1.03, "bonded": "N to 2 Ru"}, "top": {"eV_against_the_top_on_the_structures_mesh": 0.0, "parting_N1–H2_Å": 1.37, "bonded": "N to 2 Ru"}, "after": {"eV_against_the_top_on_the_structures_mesh": -1.04, "parting_N1–H2_Å": 2.88, "bonded": "N to 2 Ru; H to 3 Ru"}}, "at_the_top": {"bonds_to_the_slab_Å": {"N1–Ru(s)": [2.03, 2.03]}, "own_bonds_Å": {"N1–N3": 1.37, "N3–H4": 1.03, "N3–H5": 1.03}, "bader_charge_e": -0.39, "bader_charges_e": {"N1": -0.62, "H2": 0.07, "N3": -0.6, "H4": 0.38, "H5": 0.38}, "work_function_eV": {"clean": 4.87, "with_it": 4.64}, "d_band_centre_of_the_bonded_atoms_when_clean_eV": -1.32, "largest_move_of_a_slab_atom_Å": 0.07, "wavenumbers_cm-1": "1211i 113 124 167 226 382 404 554 692 1047 1151 1238 1580 3307 3414", "structure_Å": "N1 0.00 0.00 0.93; H2 -0.98 -0.11 -0.03; N3 -0.58 -0.06 2.17; H4 -1.23 0.72 2.34; H5 -1.04 -0.97 2.34; Ru(s) 1.00 1.44 -0.09; Ru(s) 1.28 -1.19 -0.10"}}, "run_times": ["a search for a fragment's poses with the learned potential PET-MAD (85 atoms): 270 s on 16 vCPUs (Intel Xeon).", "a search for a step's saddles with the learned potential PET-MAD (85 atoms): 471 s on 16 vCPUs (Intel Xeon).", "rev-vdW-DF2 search for a saddle and its ends in our DFT code, with the learned potential PET-MAD choosing the steps, 2 runs (85 atoms): 1,303 to 2,709 s each on 16 vCPUs (Intel Xeon).", "rev-vdW-DF2 relaxation of a slab in our DFT code (80 atoms): 45 s on 16 vCPUs (AMD EPYC).", "rev-vdW-DF2 single point on a slab in our DFT code, with a search for lower electronic states, 3 runs (80 to 85 atoms): 29 to 815 s each on 16 vCPUs (AMD EPYC, Intel Xeon).", "r²SCAN+rVV10 single point on a slab in our DFT code, with a search for lower electronic states, 2 runs (80 to 85 atoms): 156 to 174 s each on 16 vCPUs (AMD EPYC).", "optB88-vdW single point on a slab in our DFT code, with a search for lower electronic states, 2 runs (80 to 85 atoms): 54 to 64 s each on 16 vCPUs (AMD EPYC).", "RPBE single point on a slab in our DFT code, with a search for lower electronic states, 2 runs (80 to 85 atoms): 37 to 64 s each on 16 vCPUs (AMD EPYC).", "searches for saddles and their ends with a learned potential, and not DFT (85 atoms): 36 s on one shared H100.", "rev-vdW-DF2 force constants of an adsorbate by finite differences in our DFT code (85 atoms): 1,835 s on 16 vCPUs (Intel Xeon)."]}